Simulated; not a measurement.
{"formula": "BaCu5ZnP2", "space_group": "P4/mmm", "property": "relaxed structure and formation energy", "method": {"name": "r²SCAN", "program": "dft", "known_error": "On compounds other than oxides and halides in our tests, it missed measured formation enthalpies by 0.06 eV per atom and volumes by 1.6% on average. Its competing phases and elements may have used any of our builds. Put on one zero, their energies agreed within 0.13 meV per atom in nine of ten, but about one magnetic run in fifty ended in another state."}, "notes": ["A learned potential took the relaxation's first steps, and DFT finished it. No distortion of lower symmetry was looked for, except any that an order of spins or orbitals brings, so the crystal may be unstable against one.", "The hull is built from a list of measured and predicted phases of these elements, in the same method. Most of those were relaxed by a learned potential and then loosely by DFT, which in a few left the potential's cell as it was.", "In our tests the cohesive energies of 22 transition metals missed by 0.4 eV per atom on average, and a compound carries its elements' errors in proportion.", "The states at the Fermi level are averaged over about 0.1 eV.", "A label such as Cu1 counts that element's sites, in the structure's order.", "The formation energy is relative to bcc Ba, fcc Cu, hcp Zn and black P (measured enthalpies usually start from red P or else from white P, which lies higher).", "Our list of phases has no other structure of this formula, so none was compared."], "structure": {"cell": {"a": 4.025, "c": 8.991}, "sites": [["Ba", "1a", 0, 0, 0], ["Cu", "1d", 0.5, 0.5, 0.5], ["Cu", "4i", 0, 0.5, 0.3284], ["Zn", "1b", 0, 0, 0.5], ["P", "2h", 0.5, 0.5, 0.2077]], "relaxed_in": "r²SCAN", "before_relaxation": {"source": "a calculated one, made by putting other elements into a structure from the Materials Project or the Crystallography Open Database and relaxing it with the learned potential PET-OMat", "space_group": "P4/mmm", "cell": {"a": 4.058, "c": 9.007}, "sites": [["Ba", "1a", 0, 0, 0], ["Cu", "1d", 0.5, 0.5, 0.5], ["Cu", "4i", 0, 0.5, 0.3244], ["Zn", "1b", 0, 0, 0.5], ["P", "2h", 0.5, 0.5, 0.2031]]}}, "values": {"formation_energy_eV_per_atom": -0.433, "energy_above_hull_meV_per_atom": 0, "cohesive_energy_eV_per_atom": 3.74, "band_gap_eV": 0.0, "states_at_fermi_level_per_eV_per_atom": 0.21, "unenhanced_sommerfeld_coefficient_mJ_per_K2_per_mol_of_atoms": 0.48, "density_g_per_cm3": 6.64, "volume_Å3_per_atom": 16.18, "magnetic_order": "none", "dimensions_of_bonding": 3, "is_polar": false, "nearest_neighbours_Å": {"Cu–P": 2.29, "Cu–Cu": 2.54, "Cu–Zn": 2.54, "Ba–P": 3.4}, "neighbours": {"Ba": "8 P at 3.40 Å [BaP₈ cube]", "Cu1": "8 Cu at 2.54 Å, 2 P at 2.63 Å and 4 Zn at 2.85 Å", "Cu2": "2 P at 2.29 Å (123° apart), 6 Cu (2 at 2.54 and 4 at 2.85 Å) and 2 Zn at 2.54 Å", "Zn": "12 Cu (8 at 2.54 and 4 at 2.85 Å) [distorted cuboctahedron]", "P": "5 Cu (4 at 2.29 and 1 at 2.63 Å) and 4 Ba at 3.40 Å"}, "shortest_distances_of_other_pairs_Å": {"Ba–Cu": 3.57}, "lowest_mixture_of_other_formulas": [{"formula": "BaCu4P2", "space_group": "Cmmm", "share_of_atoms": 0.389, "formation_energy_eV_per_atom": -0.491, "structure_is_from": "OQMD"}, {"formula": "Cu", "share_of_atoms": 0.333}, {"formula": "BaZn2P2", "space_group": "Pnma", "share_of_atoms": 0.278, "formation_energy_eV_per_atom": -0.845, "structure_is_by_analogy": true}], "energy_above_that_mixture_meV_per_atom": -7}, "notes_on_the_results": {"notes": ["Through its 8 P, Ba shares faces with 4 Ba, and edges with 4 Ba. That count leaves out Cu and Zn.", "The relaxed crystal is itself among the listed phases, one from our own calculations.", "No lower state came from starting with parallel spins."]}, "run_times": {"relaxation_and_ground_state": ["r²SCAN single point, 5 runs (9 atoms): from 6 s (216 k-points, light settings) to 13 s (576 k-points) on 4 vCPUs (AMD EPYC), summing to 51 s.", "r²SCAN relaxation (9 atoms, 294 k-points, 5 steps): 16 s on 4 vCPUs (AMD EPYC).", "r²SCAN relaxation (9 atoms, 576 k-points, 5 steps): 13 s on 16 vCPUs (AMD EPYC).", "r²SCAN single point with band energies (9 atoms, 294 k-points, bands at 160 k-points): 5 s on 16 vCPUs (AMD EPYC).", "Together these used 9.3 vCPU-minutes."]}}